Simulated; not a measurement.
{"formula": "GeS2", "space_group": "I4_1/acd", "property": "surface energy and band edges", "of": {"face": "(1 0 1)", "termination": "S, with Ge at 0.44 Å, S at 0.92 Å, S at 1.41 Å, GeS at 1.95 Å and S at 2.36 Å beneath it as cut"}, "method": {"name": "r²SCAN+rVV10 on a slab, with HSE06 for the band edges that are marked so", "program": "dft", "known_error": "In our tests on ten faces, ionisation energies were on average 0.4 eV off in HSE06 and 0.8 in r²SCAN, and up to 1.1 and 1.7 too low (MgO), and seven faces' affinities 0.3 and 0.4 eV off on average, and up to 0.9 and 1.2; the surface energy is untested."}, "notes": ["The band edges are the crystal's own, and leave out the face's states in the gap.", "The cut isn't flat, but goes round some atoms.", "The cut breaks 1.7 Ge–S (2.22 Å) bonds per nm², for the two new faces together.", "The slab is bare and stoichiometric. A learned potential (PET-OMat) chose its cut and starting positions, from which r²SCAN+rVV10 relaxed it, with its middle held. A reconstruction may have been missed.", "The remaining notes are on the crystal's structure and ground state.", "The gap in r²SCAN+rVV10 is typically 20 to 30% too narrow, by our tests."], "caution": "Some of these results are doubtful; see the notes after them.", "structure": {"origin_choice": 2, "cell": {"a": 11.046, "c": 18.837}, "sites": [["Ge", "32g", 0.0943, 0.1247, 0.3109], ["S", "16d", 0, 0.25, 0.0137], ["S", "16e", 0.2125, 0, 0.25], ["S", "32g", 0.0307, 0.0136, 0.8759]], "relaxed_in": "r²SCAN+rVV10", "starting_structure": "a calculated one from the Materials Project", "slab": {"atoms": 144, "thickness_A": 28.6, "surface_cell": {"a": 11.05, "b": 12.24, "gamma": 116.8}}}, "values": {"surface_energy_J_per_m2": 0.57, "ionisation_energy_eV": 5.93, "electron_affinity_eV": 3.39, "ionisation_energy_hse06_eV": 6.18, "electron_affinity_hse06_eV": 2.82, "gap_at_face_eV": 0.18, "filled_surface_states_above_valence_top_eV": 0.33, "empty_surface_states_below_conduction_bottom_eV": 2.04, "tensile_surface_stress_averaged_over_directions_N_per_m": 0.2, "outer_atoms_move_out_from_slab_middle_A": {"S": 0.0}}, "ground_state": {"method": "r²SCAN+rVV10", "program": "dft", "energy_above_hull_meV_per_atom": 0, "magnetic_order": "none"}, "notes_on_the_results": {"notes": ["The face's states suggest that broken Ge–S bonds are left dangling, and a face that rebonds can have a far lower energy and other band edges.", "Another cut of this face gives 0.64 J/m²."]}, "run_times": {"this_property": ["The learned potential PET-OMat, first guess at the structure, which DFT may not use (48 atoms): 14 s on 4 vCPUs (AMD EPYC).", "The learned potential PET-OMat, screening and relaxations of candidate slabs, 5 runs: from 96 s (at most 128 atoms, 1 face) to 14 min (at most 200 atoms, 7 faces) on 16 vCPUs (AMD EPYC), summing to 27 min.", "r²SCAN+rVV10 relaxation in a fixed cell, 12 runs (cell with vacuum): from 67 s (96 atoms, 4 k-points, 7 steps) to 5.9 min (144 atoms, 9 k-points, 7 steps) on 16 vCPUs (AMD EPYC), summing to 33 min.", "r²SCAN+rVV10 single point, 27 runs: from 9 s (48 atoms, 16 k-points) to 5.9 min (144 atoms, 20 k-points, cell with vacuum) on 16 vCPUs, summing to 46 min.", "r²SCAN+rVV10 single point with band energies, 6 runs: from 9 s (48 atoms, 2×2×2 k-mesh, bands at 1 k-point) to 7.8 min (144 atoms, 20 k-points, bands at 14 k-points, cell with vacuum) on 16 vCPUs (AMD EPYC), summing to 26 min.", "HSE06 single point with band energies (48 atoms, 9 k-points, bands at 2 k-points): 38 s on 32 vCPUs (AMD EPYC).", "HSE06 single point, 5 runs (96 atoms, cell with vacuum): from 95 s (1 k-point) to 16 min (4 k-points) on 16 vCPUs (AMD EPYC), summing to 40 min.", "Together these used 46 vCPU-hours.", "These runs were for 7 cuts of its faces together."]}}